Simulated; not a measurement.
{"formula": "LaIrSn3", "space_group": "I4mm", "property": "Mössbauer parameters", "of": {"nucleus": "119Sn"}, "method": {"name": "r²SCAN", "program": "dft", "known_error": "In our tests its isomer shifts missed 27 measured ones by 0.12 mm/s on average, and its splittings were typically a quarter off, and too large for tin(II)."}, "notes": ["The parameters are for atoms at rest. Velocities are for the γ ray of 23.87 keV. The splitting has the sign of eQVzz, for the excited level's tabulated quadrupole moment Q of −132 mb (Stone, IAEA, INDC(NDS)-0833, 2021). A site's number counts its element's sites in the structure's order.", "The isomer shift is against CaSnO₃ or SnO₂, from the density at the nucleus by a straight line that is fitted to the measured shifts of 27 sites. How well it ranks similar crystals hasn't been tested.", "Spin–orbit coupling is left out, which can move the gradients at and beside Ir and Sn. In our tests it moved some heavy elements' by next to nothing, and Bi's in Bi₂Se₃ by over half."], "structure": {"cell": {"a": 4.794, "c": 10.992}, "sites": [["La", "2a", 0, 0, 0], ["Ir", "2a", 0, 0, 0.3304], ["Sn", "2a", 0, 0, 0.5618], ["Sn", "4b", 0, 0.5, 0.2361]], "relaxed_in": "r²SCAN", "starting_structure": "a calculated one from the Alexandria database"}, "values": {"sites": {"Sn1": {"isomer_shift_mm_per_s": 1.97, "quadrupole_splitting_mm_per_s": 1.27, "Vzz_1e21_V_per_m2": -15.3, "asymmetry": 0, "Vzz_axis": "along c (towards a neighbouring Ir)"}, "Sn2": {"isomer_shift_mm_per_s": 1.97, "quadrupole_splitting_mm_per_s": -2.19, "Vzz_1e21_V_per_m2": 25.5, "asymmetry": 0.47, "Vzz_axis": "at right angles to c"}}, "mean_isomer_shift_mm_per_s": 1.97}, "ground_state": {"method": "r²SCAN", "program": "dft", "energy_above_hull_meV_per_atom": 29, "magnetic_order": "none"}, "notes_on_the_results": {"notes": ["By Löwdin's projections, Sn1's valence shell holds 1.41 s and 2.81 p electrons, of which the p orbital along the axis of Vzz holds 1.01 electrons, and the two across it 0.90 each on average; Sn2's valence shell holds 1.43 s and 2.63 p electrons, of which the p orbital along the axis of Vzz holds 0.71 electrons, and the two across it 0.96 each on average. These counts move charge from anions to cations, so they compare only between sites with like neighbours, and to about 0.03 electron. In our tests such counts followed large changes of a gradient, but not always those of about 10%. In a few test crystals an s electron was worth about +3.6 mm/s of shift, and a p electron −0.4."]}, "run_times": {"this_property": ["r²SCAN single point with electric field gradients, 2 runs (5 atoms): 40 s (1,600 k-points) and 1.9 min (3,200 k-points) on 4 vCPUs (Intel Xeon).", "r²SCAN single point (5 atoms, 864 k-points): 58 s on 4 vCPUs (Intel Xeon).", "Together these used 14 vCPU-minutes."]}}